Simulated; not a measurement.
{"material": "amorphous Hf₀.₆La₀.₄O₁.₈ on 4H-SiC", "family": "amorphous insulators on GaN and silicon carbide", "design": {"channel": "4H-SiC", "host": "Hf", "guest": "La", "share": 0.4, "nitrogen": 0}, "what": "one periodic stack of amorphous Hf₀.₆La₀.₄O₁.₈ and 4H-SiC(0001), with two interfaces", "formula": "Hf18La12C120H24O66Si120", "method": "Quenched from the melt with the learned potential PET-MAD, and partly relaxed in r²SCAN with the channel's inner planes held. The barriers use this stack's line-up, HSE06 edges for the channel, and dielectric-dependent PBE0 edges for the vibrating glass. The channel is two mirrored halves, whose backs are capped with hydrogen and face each other across a gap.", "check_against_measurements": {"summary": "Barriers for holes were compared with 18 photoemission values from three groups, mostly of simple oxides on GaN. A change of insulator within one group's values was 0.63 eV off, against 1.03 eV for predicting no change, but among the metal oxides alone it was hardly better than predicting no change. Barriers for electrons failed the same check (1.6 eV off, no better than no change), and oxynitrides, the interface's own dipole and the other properties are unchecked.", "properties": {"barrier for holes": {"bar": "missed, with an error in a change of 0.63 eV, where 0.5 was allowed and predicting no change gives 1.03", "least_change_taken_as_resolved": "0.65 eV"}}, "failed": {"barrier for electrons": "an error in a change of 1.63 eV, against a bar of 0.50 and 1.60 for predicting no change"}}, "known_limit": "Against 12 measured cases on GaN and SiC, ten of this method's conduction edges were within about 0.8 eV, as often high as low. MgO's was about 3 eV too low, and that of an oxide of Al and Ti 1.5 eV too high. So a change in the barrier for electrons between insulators was no better than predicting none.", "caveats": ["By our own rule, a cell is partly crystallised if its cations' strongest Bragg peak is over half a perfect crystal's. Glassy ones have 0.15 to 0.4 of it, and some lie between.", "The hybrid's gaps of these glasses can miss those of real films by about 2 eV either way. Silica's is 9.9 eV against a measured 8.9 (Afanas'ev and Stesmans, 2000), and MgO's barriers on GaN are 2.3 eV for holes and 0.1 for electrons, against a measured 1.2 and 2.8 (Supardan and colleagues, 2019)."], "against_photoemission": "This very pair wasn't compared. In the check's HfO₂ on 4H-SiC, the insulator's conduction edge over the channel's valence edge is 0.23 eV above one group's measured value, and the barrier for holes is 0.57 eV above one group's measured value. This design may miss by another amount.", "quench_ps": 13.8, "partly_crystallised": false, "strongest_bragg_peak_of_the_cations": 0.456, "barriers_ev": {"electrons": -0.237, "holes": 2.936}, "r2scan_gap_at_one_k_point_ev": 2.311, "largest_force_left_ev_angstrom": 0.067, "structure_from_learned_potential": {"lattice_angstrom": [[9.228, 5.328, 0.0], [-9.228, 5.328, 0.0], [0.0, 0.0, 44.07]], "sites_fractional": [["Si", 0.0002, 0.5011, 0.6233], ["Si", 0.1646, 0.8387, 0.6225], ["Si", 0.9874, 0.9933, 0.6218], ["Si", 0.1662, 0.3313, 0.6242], ["Si", 0.3298, 0.6693, 0.6229], ["Si", 0.3382, 0.1659, 0.62], ["Si", 0.499, 0.4986, 0.6213], ["Si", 0.6594, 0.8263, 0.6198], ["Si", 0.4999, 0.9977, 0.6209], ["Si", 0.6669, 0.3339, 0.6222], ["Si", 0.831, 0.6654, 0.6224], ["Si", 0.8308, 0.1647, 0.6226], ["C", 0.1638, 0.6691, 0.6085], ["C", 0.3336, 0.9986, 0.6069], ["C", 0.1645, 0.1628, 0.6095], ["C", 0.3308, 0.4997, 0.6089], ["C", 0.4956, 0.8311, 0.6068], ["C", 0.5015, 0.3338, 0.607], ["C", 0.6655, 0.6629, 0.6068], ["C", 0.8269, 0.9981, 0.607], ["C", 0.6662, 0.1676, 0.6079], ["C", 0.8329, 0.4992, 0.6084], ["C", 0.9957, 0.8319, 0.6078], ["C", 0.0001, 0.3325, 0.6092], ["Si", 0.1661, 0.6671, 0.5653], ["Si", 0.3332, 0.9993, 0.5644], ["Si", 0.166, 0.1661, 0.5654], ["Si", 0.3325, 0.5, 0.5654], ["Si", 0.4988, 0.8328, 0.5644], ["Si", 0.5007, 0.3337, 0.5643], ["Si", 0.6667, 0.6658, 0.5644], ["Si", 0.8323, 0.9999, 0.5645], ["Si", 0.6669, 0.1671, 0.5648], ["Si", 0.8333, 0.4998, 0.5651], ["Si", 0.999, 0.8328, 0.5649], ["Si", 0.0004, 0.3334, 0.5655], ["C", 0.1667, 0.5, 0.5505], ["C", 0.3333, 0.8333, 0.5505], ["C", 0.1667, 1.0, 0.5505], ["C", 0.3333, 0.3333, 0.5505], ["C", 0.5, 0.6667, 0.5505], ["C", 0.5, 0.1667, 0.5505], ["C", 0.6667, 0.5, 0.5505], ["C", 0.8333, 0.8333, 0.5505], ["C", 0.6667, 1.0, 0.5505], ["C", 0.8333, 0.3333, 0.5505], ["C", 0.0, 0.6667, 0.5505], ["C", 0.0, 0.1667, 0.5505], ["Si", 0.1667, 0.5, 0.5076], ["Si", 0.3333, 0.8333, 0.5076], ["Si", 0.1667, 1.0, 0.5076], ["Si", 0.3333, 0.3333, 0.5076], ["Si", 0.5, 0.6667, 0.5076], ["Si", 0.5, 0.1667, 0.5076], ["Si", 0.6667, 0.5, 0.5076], ["Si", 0.8333, 0.8333, 0.5076], ["Si", 0.6667, 1.0, 0.5076], ["Si", 0.8333, 0.3333, 0.5076], ["Si", 0.0, 0.6667, 0.5076], ["Si", 0.0, 0.1667, 0.5076], ["C", 0.1667, 0.6667, 0.4933], ["C", 0.3333, 0.0, 0.4933], ["C", 0.1667, 0.1667, 0.4933], ["C", 0.3333, 0.5, 0.4933], ["C", 0.5, 0.8333, 0.4933], ["C", 0.5, 0.3333, 0.4933], ["C", 0.6667, 0.6667, 0.4933], ["C", 0.8333, 0.0, 0.4933], ["C", 0.6667, 0.1667, 0.4933], ["C", 0.8333, 0.5, 0.4933], ["C", 0.0, 0.8333, 0.4933], ["C", 0.0, 0.3333, 0.4933], ["Si", 0.1667, 0.6667, 0.4504], ["Si", 0.3333, 0.0, 0.4504], ["Si", 0.1667, 0.1667, 0.4504], ["Si", 0.3333, 0.5, 0.4504], ["Si", 0.5, 0.8333, 0.4504], ["Si", 0.5, 0.3333, 0.4504], ["Si", 0.6667, 0.6667, 0.4504], ["Si", 0.8333, 0.0, 0.4504], ["Si", 0.6667, 0.1667, 0.4504], ["Si", 0.8333, 0.5, 0.4504], ["Si", 0.0, 0.8333, 0.4504], ["Si", 0.0, 0.3333, 0.4504], ["C", 1.0, 0.5, 0.4363], ["C", 0.1667, 0.8333, 0.4363], ["C", 0.0, 0.0, 0.4363], ["C", 0.1667, 0.3333, 0.4363], ["C", 0.3333, 0.6667, 0.4363], ["C", 0.3333, 0.1667, 0.4363], ["C", 0.5, 0.5, 0.4363], ["C", 0.6667, 0.8333, 0.4363], ["C", 0.5, 1.0, 0.4363], ["C", 0.6667, 0.3333, 0.4363], ["C", 0.8333, 0.6667, 0.4363], ["C", 0.8333, 0.1667, 0.4363], ["Si", 1.0, 0.5, 0.3933], ["Si", 0.1667, 0.8333, 0.3933], ["Si", 0.0, 0.0, 0.3933], ["Si", 0.1667, 0.3333, 0.3933], ["Si", 0.3333, 0.6667, 0.3933], ["Si", 0.3333, 0.1667, 0.3933], ["Si", 0.5, 0.5, 0.3933], ["Si", 0.6667, 0.8333, 0.3933], ["Si", 0.5, 1.0, 0.3933], ["Si", 0.6667, 0.3333, 0.3933], ["Si", 0.8333, 0.6667, 0.3933], ["Si", 0.8333, 0.1667, 0.3933], ["C", 0.1667, 0.6667, 0.379], ["C", 0.3333, 0.0, 0.379], ["C", 0.1667, 0.1667, 0.379], ["C", 0.3333, 0.5, 0.379], ["C", 0.5, 0.8333, 0.379], ["C", 0.5, 0.3333, 0.379], ["C", 0.6667, 0.6667, 0.379], ["C", 0.8333, 0.0, 0.379], ["C", 0.6667, 0.1667, 0.379], ["C", 0.8333, 0.5, 0.379], ["C", 0.0, 0.8333, 0.379], ["C", 0.0, 0.3333, 0.379], ["H", 0.1667, 0.6667, 0.3547], ["H", 0.3333, 0.0, 0.3547], ["H", 0.1667, 0.1667, 0.3547], ["H", 0.3333, 0.5, 0.3547], ["H", 0.5, 0.8333, 0.3547], ["H", 0.5, 0.3333, 0.3547], ["H", 0.6667, 0.6667, 0.3547], ["H", 0.8333, 0.0, 0.3547], ["H", 0.6667, 0.1667, 0.3547], ["H", 0.8333, 0.5, 0.3547], ["H", 0.0, 0.8333, 0.3547], ["H", 0.0, 0.3333, 0.3547], ["Si", 0.0044, 0.5101, 0.0009], ["Si", 0.172, 0.8372, 0.001], ["Si", 0.0106, 0.0095, 0.9992], ["Si", 0.1675, 0.3416, 0.0004], ["Si", 0.3339, 0.6671, 0.0012], ["Si", 0.3418, 0.1688, 0.0004], ["Si", 0.5019, 0.5011, 0.9987], ["Si", 0.6663, 0.8359, 0.9991], ["Si", 0.5035, 0.0025, 0.0001], ["Si", 0.6708, 0.3385, 0.9995], ["Si", 0.8365, 0.674, 0.9995], ["Si", 0.8362, 0.1675, 0.9986], ["C", 0.1698, 0.6708, 0.0157], ["C", 0.3379, 0.0029, 0.0147], ["C", 0.1751, 0.1748, 0.0137], ["C", 0.3372, 0.502, 0.0145], ["C", 0.5018, 0.8365, 0.0144], ["C", 0.5046, 0.3367, 0.0141], ["C", 0.6676, 0.669, 0.0133], ["C", 0.8375, 0.0019, 0.0133], ["C", 0.67, 0.1704, 0.0134], ["C", 0.8347, 0.5056, 0.0139], ["C", 0.0037, 0.8384, 0.0138], ["C", 0.9995, 0.3378, 0.014], ["Si", 0.1671, 0.6672, 0.0577], ["Si", 0.3342, 0.0004, 0.0574], ["Si", 0.1682, 0.1681, 0.0568], ["Si", 0.3342, 0.5, 0.0571], ["Si", 0.5005, 0.8341, 0.0571], ["Si", 0.5007, 0.334, 0.057], ["Si", 0.6667, 0.667, 0.0566], ["Si", 0.834, 0.0002, 0.0565], ["Si", 0.6674, 0.1674, 0.0567], ["Si", 0.8332, 0.5008, 0.057], ["Si", 0.0001, 0.8341, 0.0569], ["Si", 0.9996, 0.3339, 0.0569], ["C", 0.1667, 0.5, 0.0713], ["C", 0.3333, 0.8333, 0.0713], ["C", 0.1667, 1.0, 0.0713], ["C", 0.3333, 0.3333, 0.0713], ["C", 0.5, 0.6667, 0.0713], ["C", 0.5, 0.1667, 0.0713], ["C", 0.6667, 0.5, 0.0713], ["C", 0.8333, 0.8333, 0.0713], ["C", 0.6667, 1.0, 0.0713], ["C", 0.8333, 0.3333, 0.0713], ["C", 0.0, 0.6667, 0.0713], ["C", 0.0, 0.1667, 0.0713], ["Si", 0.1667, 0.5, 0.1143], ["Si", 0.3333, 0.8333, 0.1143], ["Si", 0.1667, 1.0, 0.1143], ["Si", 0.3333, 0.3333, 0.1143], ["Si", 0.5, 0.6667, 0.1143], ["Si", 0.5, 0.1667, 0.1143], ["Si", 0.6667, 0.5, 0.1143], ["Si", 0.8333, 0.8333, 0.1143], ["Si", 0.6667, 1.0, 0.1143], ["Si", 0.8333, 0.3333, 0.1143], ["Si", 0.0, 0.6667, 0.1143], ["Si", 0.0, 0.1667, 0.1143], ["C", 0.1667, 0.6667, 0.1286], ["C", 0.3333, 0.0, 0.1286], ["C", 0.1667, 0.1667, 0.1286], ["C", 0.3333, 0.5, 0.1286], ["C", 0.5, 0.8333, 0.1286], ["C", 0.5, 0.3333, 0.1286], ["C", 0.6667, 0.6667, 0.1286], ["C", 0.8333, 0.0, 0.1286], ["C", 0.6667, 0.1667, 0.1286], ["C", 0.8333, 0.5, 0.1286], ["C", 0.0, 0.8333, 0.1286], ["C", 0.0, 0.3333, 0.1286], ["Si", 0.1667, 0.6667, 0.1714], ["Si", 0.3333, 0.0, 0.1714], ["Si", 0.1667, 0.1667, 0.1714], ["Si", 0.3333, 0.5, 0.1714], ["Si", 0.5, 0.8333, 0.1714], ["Si", 0.5, 0.3333, 0.1714], ["Si", 0.6667, 0.6667, 0.1714], ["Si", 0.8333, 0.0, 0.1714], ["Si", 0.6667, 0.1667, 0.1714], ["Si", 0.8333, 0.5, 0.1714], ["Si", 0.0, 0.8333, 0.1714], ["Si", 0.0, 0.3333, 0.1714], ["C", 1.0, 0.5, 0.1856], ["C", 0.1667, 0.8333, 0.1856], ["C", 0.0, 0.0, 0.1856], ["C", 0.1667, 0.3333, 0.1856], ["C", 0.3333, 0.6667, 0.1856], ["C", 0.3333, 0.1667, 0.1856], ["C", 0.5, 0.5, 0.1856], ["C", 0.6667, 0.8333, 0.1856], ["C", 0.5, 1.0, 0.1856], ["C", 0.6667, 0.3333, 0.1856], ["C", 0.8333, 0.6667, 0.1856], ["C", 0.8333, 0.1667, 0.1856], ["Si", 1.0, 0.5, 0.2285], ["Si", 0.1667, 0.8333, 0.2285], ["Si", 0.0, 0.0, 0.2285], ["Si", 0.1667, 0.3333, 0.2285], ["Si", 0.3333, 0.6667, 0.2285], ["Si", 0.3333, 0.1667, 0.2285], ["Si", 0.5, 0.5, 0.2285], ["Si", 0.6667, 0.8333, 0.2285], ["Si", 0.5, 1.0, 0.2285], ["Si", 0.6667, 0.3333, 0.2285], ["Si", 0.8333, 0.6667, 0.2285], ["Si", 0.8333, 0.1667, 0.2285], ["C", 0.1667, 0.6667, 0.2428], ["C", 0.3333, 0.0, 0.2428], ["C", 0.1667, 0.1667, 0.2428], ["C", 0.3333, 0.5, 0.2428], ["C", 0.5, 0.8333, 0.2428], ["C", 0.5, 0.3333, 0.2428], ["C", 0.6667, 0.6667, 0.2428], ["C", 0.8333, 0.0, 0.2428], ["C", 0.6667, 0.1667, 0.2428], ["C", 0.8333, 0.5, 0.2428], ["C", 0.0, 0.8333, 0.2428], ["C", 0.0, 0.3333, 0.2428], ["H", 0.1667, 0.6667, 0.2671], ["H", 0.3333, 0.0, 0.2671], ["H", 0.1667, 0.1667, 0.2671], ["H", 0.3333, 0.5, 0.2671], ["H", 0.5, 0.8333, 0.2671], ["H", 0.5, 0.3333, 0.2671], ["H", 0.6667, 0.6667, 0.2671], ["H", 0.8333, 0.0, 0.2671], ["H", 0.6667, 0.1667, 0.2671], ["H", 0.8333, 0.5, 0.2671], ["H", 0.0, 0.8333, 0.2671], ["H", 0.0, 0.3333, 0.2671], ["Hf", 0.5237, 0.1634, 0.9332], ["Hf", 0.5053, 0.1479, 0.6858], ["O", 0.662, 0.3342, 0.6611], ["O", 0.6783, 0.6822, 0.907], ["O", 0.5025, 0.3327, 0.9054], ["O", 0.647, 0.1201, 0.7156], ["O", 0.4766, 0.8031, 0.7523], ["Hf", 0.8377, 0.142, 0.8019], ["O", 0.6685, 0.3418, 0.9612], ["O", 0.9366, 0.9724, 0.8616], ["O", 0.8553, 0.5374, 0.9139], ["O", 0.5051, 0.0081, 0.9622], ["O", 0.051, 0.8784, 0.9085], ["O", 0.1616, 0.8621, 0.6592], ["O", 0.0485, 0.898, 0.723], ["O", 0.3612, 0.1663, 0.6573], ["O", 0.3906, 0.6419, 0.8779], ["O", 0.6285, 0.5102, 0.8454], ["La", 0.899, 0.3324, 0.6991], ["Hf", 0.4373, 0.3304, 0.7557], ["O", 0.548, 0.2262, 0.7677], ["Hf", 0.1504, 0.787, 0.8073], ["Hf", 0.1866, 0.1659, 0.8068], ["O", 0.256, 0.6666, 0.8164], ["O", 0.363, 0.0247, 0.7181], ["Hf", 0.6671, 0.5179, 0.689], ["O", 0.3268, 0.6573, 0.965], ["La", 0.2438, 0.2525, 0.9331], ["O", 0.3237, 0.674, 0.6599], ["O", 0.8238, 0.156, 0.8469], ["O", 0.5199, 0.9028, 0.8429], ["O", 0.3337, 0.9078, 0.7834], ["La", 0.633, 0.7391, 0.8592], ["La", 0.739, 0.4297, 0.7985], ["O", 0.8392, 0.6794, 0.9613], ["O", 0.7016, 0.2167, 0.9077], ["O", 0.1301, 0.9615, 0.8179], ["Hf", 0.5813, 0.6796, 0.7564], ["Hf", 0.1033, 0.9467, 0.8668], ["O", 0.362, 0.1662, 0.9626], ["O", 0.1216, 0.5164, 0.7234], ["Hf", 0.6152, 0.0745, 0.8723], ["O", 0.5026, 0.4909, 0.6585], ["Hf", 0.4973, 0.0313, 0.7506], ["O", 0.6385, 0.0311, 0.7867], ["O", 0.1027, 0.29, 0.8197], ["O", 0.1749, 0.8365, 0.9643], ["La", 0.06, 0.7031, 0.6978], ["La", 0.1445, 0.4846, 0.7728], ["Hf", 0.9769, 0.9988, 0.7485], ["O", 0.825, 0.1603, 0.6599], ["La", 0.9357, 0.352, 0.928], ["O", 0.4336, 0.019, 0.8983], ["Hf", 0.4831, 0.3185, 0.8561], ["O", 0.0668, 0.4147, 0.8725], ["O", 0.3977, 0.2975, 0.8108], ["O", 0.7696, 0.862, 0.7464], ["O", 0.9718, 0.1323, 0.7193], ["O", 0.9535, 0.0486, 0.792], ["La", 0.8464, 0.9362, 0.928], ["O", 0.6551, 0.8348, 0.9622], ["La", 0.3368, 0.5275, 0.6929], ["O", 0.2247, 0.1748, 0.8622], ["O", 0.5714, 0.7188, 0.8028], ["O", 0.1592, 0.352, 0.9633], ["Hf", 0.4677, 0.8289, 0.8018], ["O", 0.8369, 0.1624, 0.9618], ["O", 0.2129, 0.1713, 0.7616], ["O", 0.0002, 0.5043, 0.6605], ["O", 0.8933, 0.3237, 0.7817], ["O", 0.0069, 0.5338, 0.964], ["O", 0.3673, 0.4848, 0.7529], ["O", 0.8248, 0.6565, 0.6601], ["O", 0.0352, 0.0308, 0.9626], ["O", 0.5961, 0.6378, 0.7113], ["Hf", 0.6728, 0.5244, 0.9306], ["La", 0.159, 0.0984, 0.6866], ["O", 0.9621, 0.9847, 0.6588], ["O", 0.1723, 0.3251, 0.662], ["O", 0.623, 0.5137, 0.7687], ["La", 0.731, 0.9476, 0.6931], ["Hf", 0.0352, 0.7063, 0.9336], ["Hf", 0.2049, 0.6217, 0.8669], ["O", 0.0219, 0.1854, 0.9077], ["O", 0.8242, 0.5071, 0.7122], ["O", 0.125, 0.7667, 0.8532], ["O", 0.4858, 0.3272, 0.7116], ["Hf", 0.0231, 0.2088, 0.8635], ["O", 0.1772, 0.6757, 0.9084], ["O", 0.6416, 0.8055, 0.656], ["O", 0.9919, 0.6215, 0.788], ["La", 0.4455, 0.7914, 0.9276], ["O", 0.5069, 0.4903, 0.9613], ["O", 0.6649, 0.9374, 0.8946], ["O", 0.5938, 0.2284, 0.8447], ["O", 0.5074, 0.0044, 0.6583]]}, "structure_after_r2scan": {"lattice_angstrom": [[9.228, 5.328, 0.0], [-9.228, 5.328, 0.0], [0.0, 0.0, 44.07]], "sites_fractional": [["Si", 0.999, 0.4994, 0.623], ["Si", 0.1637, 0.837, 0.6222], ["Si", 0.9869, 0.9919, 0.6216], ["Si", 0.1655, 0.33, 0.6243], ["Si", 0.3289, 0.6683, 0.6226], ["Si", 0.3372, 0.1644, 0.62], ["Si", 0.4985, 0.4975, 0.6211], ["Si", 0.6585, 0.8252, 0.6198], ["Si", 0.4988, 0.9962, 0.6207], ["Si", 0.6656, 0.3321, 0.6219], ["Si", 0.8301, 0.6641, 0.6222], ["Si", 0.83, 0.1633, 0.6224], ["C", 0.1629, 0.6677, 0.6084], ["C", 0.3328, 0.9974, 0.6068], ["C", 0.1639, 0.1618, 0.6095], ["C", 0.3303, 0.4987, 0.6089], ["C", 0.4952, 0.8302, 0.6067], ["C", 0.5004, 0.3325, 0.6069], ["C", 0.6649, 0.6623, 0.6067], ["C", 0.8263, 0.9969, 0.607], ["C", 0.6655, 0.1663, 0.6078], ["C", 0.8319, 0.4979, 0.6083], ["C", 0.9949, 0.8307, 0.6076], ["C", 0.9995, 0.3313, 0.6092], ["Si", 0.1659, 0.6669, 0.5652], ["Si", 0.3331, 0.999, 0.5644], ["Si", 0.1659, 0.1657, 0.5654], ["Si", 0.3324, 0.4997, 0.5654], ["Si", 0.4986, 0.8326, 0.5644], ["Si", 0.5006, 0.3333, 0.5644], ["Si", 0.6666, 0.6657, 0.5644], ["Si", 0.832, 0.9995, 0.5645], ["Si", 0.6667, 0.1669, 0.5648], ["Si", 0.833, 0.4995, 0.5651], ["Si", 0.9987, 0.8324, 0.5648], ["Si", 0.0002, 0.3331, 0.5655], ["C", 0.1667, 0.5, 0.5505], ["C", 0.3333, 0.8333, 0.5505], ["C", 0.1667, 1.0, 0.5505], ["C", 0.3333, 0.3333, 0.5505], ["C", 0.5, 0.6667, 0.5505], ["C", 0.5, 0.1667, 0.5505], ["C", 0.6667, 0.5, 0.5505], ["C", 0.8333, 0.8333, 0.5505], ["C", 0.6667, 1.0, 0.5505], ["C", 0.8333, 0.3333, 0.5505], ["C", 0.0, 0.6667, 0.5505], ["C", 0.0, 0.1667, 0.5505], ["Si", 0.1667, 0.5, 0.5076], ["Si", 0.3333, 0.8333, 0.5076], ["Si", 0.1667, 1.0, 0.5076], ["Si", 0.3333, 0.3333, 0.5076], ["Si", 0.5, 0.6667, 0.5076], ["Si", 0.5, 0.1667, 0.5076], ["Si", 0.6667, 0.5, 0.5076], ["Si", 0.8333, 0.8333, 0.5076], ["Si", 0.6667, 1.0, 0.5076], ["Si", 0.8333, 0.3333, 0.5076], ["Si", 0.0, 0.6667, 0.5076], ["Si", 0.0, 0.1667, 0.5076], ["C", 0.1667, 0.6667, 0.4933], ["C", 0.3333, 0.0, 0.4933], ["C", 0.1667, 0.1667, 0.4933], ["C", 0.3333, 0.5, 0.4933], ["C", 0.5, 0.8333, 0.4933], ["C", 0.5, 0.3333, 0.4933], ["C", 0.6667, 0.6667, 0.4933], ["C", 0.8333, 0.0, 0.4933], ["C", 0.6667, 0.1667, 0.4933], ["C", 0.8333, 0.5, 0.4933], ["C", 0.0, 0.8333, 0.4933], ["C", 0.0, 0.3333, 0.4933], ["Si", 0.1667, 0.6667, 0.4504], ["Si", 0.3333, 0.0, 0.4504], ["Si", 0.1667, 0.1667, 0.4504], ["Si", 0.3333, 0.5, 0.4504], ["Si", 0.5, 0.8333, 0.4504], ["Si", 0.5, 0.3333, 0.4504], ["Si", 0.6667, 0.6667, 0.4504], ["Si", 0.8333, 0.0, 0.4504], ["Si", 0.6667, 0.1667, 0.4504], ["Si", 0.8333, 0.5, 0.4504], ["Si", 0.0, 0.8333, 0.4504], ["Si", 0.0, 0.3333, 0.4504], ["C", 1.0, 0.5, 0.4363], ["C", 0.1667, 0.8333, 0.4363], ["C", 0.0, 0.0, 0.4363], ["C", 0.1667, 0.3333, 0.4363], ["C", 0.3333, 0.6667, 0.4363], ["C", 0.3333, 0.1667, 0.4363], ["C", 0.5, 0.5, 0.4363], ["C", 0.6667, 0.8333, 0.4363], ["C", 0.5, 1.0, 0.4363], ["C", 0.6667, 0.3333, 0.4363], ["C", 0.8333, 0.6667, 0.4363], ["C", 0.8333, 0.1667, 0.4363], ["Si", 1.0, 0.5, 0.3933], ["Si", 0.1667, 0.8333, 0.3933], ["Si", 0.0, 0.0, 0.3933], ["Si", 0.1667, 0.3333, 0.3933], ["Si", 0.3333, 0.6667, 0.3933], ["Si", 0.3333, 0.1667, 0.3933], ["Si", 0.5, 0.5, 0.3933], ["Si", 0.6667, 0.8333, 0.3933], ["Si", 0.5, 1.0, 0.3933], ["Si", 0.6667, 0.3333, 0.3933], ["Si", 0.8333, 0.6667, 0.3933], ["Si", 0.8333, 0.1667, 0.3933], ["C", 0.1667, 0.6667, 0.379], ["C", 0.3333, 0.0, 0.379], ["C", 0.1667, 0.1667, 0.379], ["C", 0.3333, 0.5, 0.379], ["C", 0.5, 0.8333, 0.379], ["C", 0.5, 0.3333, 0.379], ["C", 0.6667, 0.6667, 0.379], ["C", 0.8333, 0.0, 0.379], ["C", 0.6667, 0.1667, 0.379], ["C", 0.8333, 0.5, 0.379], ["C", 0.0, 0.8333, 0.379], ["C", 0.0, 0.3333, 0.379], ["H", 0.1667, 0.6667, 0.3547], ["H", 0.3333, 0.0, 0.3547], ["H", 0.1667, 0.1667, 0.3547], ["H", 0.3333, 0.5, 0.3547], ["H", 0.5, 0.8333, 0.3547], ["H", 0.5, 0.3333, 0.3547], ["H", 0.6667, 0.6667, 0.3547], ["H", 0.8333, 0.0, 0.3547], ["H", 0.6667, 0.1667, 0.3547], ["H", 0.8333, 0.5, 0.3547], ["H", 0.0, 0.8333, 0.3547], ["H", 0.0, 0.3333, 0.3547], ["Si", 0.0038, 0.5085, 0.0009], ["Si", 0.1707, 0.8356, 0.001], ["Si", 0.0088, 0.0071, 0.9995], ["Si", 0.1674, 0.3403, 0.0002], ["Si", 0.333, 0.666, 0.0013], ["Si", 0.341, 0.1673, 0.0006], ["Si", 0.5017, 0.5001, 0.9989], ["Si", 0.6651, 0.8344, 0.9993], ["Si", 0.5025, 0.0012, 0.0003], ["Si", 0.6699, 0.3366, 0.9996], ["Si", 0.8356, 0.6723, 0.9997], ["Si", 0.8353, 0.1663, 0.9988], ["C", 0.1692, 0.6697, 0.0156], ["C", 0.3367, 0.0012, 0.0147], ["C", 0.174, 0.1733, 0.0135], ["C", 0.3367, 0.501, 0.0144], ["C", 0.501, 0.8353, 0.0144], ["C", 0.5039, 0.3355, 0.0141], ["C", 0.6673, 0.6683, 0.0133], ["C", 0.8365, 0.0007, 0.0133], ["C", 0.6694, 0.1691, 0.0134], ["C", 0.8341, 0.5041, 0.0138], ["C", 0.0029, 0.8369, 0.0139], ["C", 0.9995, 0.3368, 0.0138], ["Si", 0.167, 0.667, 0.0577], ["Si", 0.3339, 1.0, 0.0574], ["Si", 0.1683, 0.1681, 0.0568], ["Si", 0.3341, 0.4998, 0.057], ["Si", 0.5002, 0.8338, 0.0571], ["Si", 0.5006, 0.3337, 0.057], ["Si", 0.6666, 0.6667, 0.0566], ["Si", 0.8337, 0.9998, 0.0565], ["Si", 0.6672, 0.1671, 0.0567], ["Si", 0.833, 0.5005, 0.057], ["Si", 0.9999, 0.8336, 0.0569], ["Si", 0.9996, 0.3338, 0.0568], ["C", 0.1667, 0.5, 0.0713], ["C", 0.3333, 0.8333, 0.0713], ["C", 0.1667, 1.0, 0.0713], ["C", 0.3333, 0.3333, 0.0713], ["C", 0.5, 0.6667, 0.0713], ["C", 0.5, 0.1667, 0.0713], ["C", 0.6667, 0.5, 0.0713], ["C", 0.8333, 0.8333, 0.0713], ["C", 0.6667, 1.0, 0.0713], ["C", 0.8333, 0.3333, 0.0713], ["C", 0.0, 0.6667, 0.0713], ["C", 0.0, 0.1667, 0.0713], ["Si", 0.1667, 0.5, 0.1143], ["Si", 0.3333, 0.8333, 0.1143], ["Si", 0.1667, 1.0, 0.1143], ["Si", 0.3333, 0.3333, 0.1143], ["Si", 0.5, 0.6667, 0.1143], ["Si", 0.5, 0.1667, 0.1143], ["Si", 0.6667, 0.5, 0.1143], ["Si", 0.8333, 0.8333, 0.1143], ["Si", 0.6667, 1.0, 0.1143], ["Si", 0.8333, 0.3333, 0.1143], ["Si", 0.0, 0.6667, 0.1143], ["Si", 0.0, 0.1667, 0.1143], ["C", 0.1667, 0.6667, 0.1286], ["C", 0.3333, 0.0, 0.1286], ["C", 0.1667, 0.1667, 0.1286], ["C", 0.3333, 0.5, 0.1286], ["C", 0.5, 0.8333, 0.1286], ["C", 0.5, 0.3333, 0.1286], ["C", 0.6667, 0.6667, 0.1286], ["C", 0.8333, 0.0, 0.1286], ["C", 0.6667, 0.1667, 0.1286], ["C", 0.8333, 0.5, 0.1286], ["C", 0.0, 0.8333, 0.1286], ["C", 0.0, 0.3333, 0.1286], ["Si", 0.1667, 0.6667, 0.1714], ["Si", 0.3333, 0.0, 0.1714], ["Si", 0.1667, 0.1667, 0.1714], ["Si", 0.3333, 0.5, 0.1714], ["Si", 0.5, 0.8333, 0.1714], ["Si", 0.5, 0.3333, 0.1714], ["Si", 0.6667, 0.6667, 0.1714], ["Si", 0.8333, 0.0, 0.1714], ["Si", 0.6667, 0.1667, 0.1714], ["Si", 0.8333, 0.5, 0.1714], ["Si", 0.0, 0.8333, 0.1714], ["Si", 0.0, 0.3333, 0.1714], ["C", 1.0, 0.5, 0.1856], ["C", 0.1667, 0.8333, 0.1856], ["C", 0.0, 0.0, 0.1856], ["C", 0.1667, 0.3333, 0.1856], ["C", 0.3333, 0.6667, 0.1856], ["C", 0.3333, 0.1667, 0.1856], ["C", 0.5, 0.5, 0.1856], ["C", 0.6667, 0.8333, 0.1856], ["C", 0.5, 1.0, 0.1856], ["C", 0.6667, 0.3333, 0.1856], ["C", 0.8333, 0.6667, 0.1856], ["C", 0.8333, 0.1667, 0.1856], ["Si", 1.0, 0.5, 0.2285], ["Si", 0.1667, 0.8333, 0.2285], ["Si", 0.0, 0.0, 0.2285], ["Si", 0.1667, 0.3333, 0.2285], ["Si", 0.3333, 0.6667, 0.2285], ["Si", 0.3333, 0.1667, 0.2285], ["Si", 0.5, 0.5, 0.2285], ["Si", 0.6667, 0.8333, 0.2285], ["Si", 0.5, 1.0, 0.2285], ["Si", 0.6667, 0.3333, 0.2285], ["Si", 0.8333, 0.6667, 0.2285], ["Si", 0.8333, 0.1667, 0.2285], ["C", 0.1667, 0.6667, 0.2428], ["C", 0.3333, 0.0, 0.2428], ["C", 0.1667, 0.1667, 0.2428], ["C", 0.3333, 0.5, 0.2428], ["C", 0.5, 0.8333, 0.2428], ["C", 0.5, 0.3333, 0.2428], ["C", 0.6667, 0.6667, 0.2428], ["C", 0.8333, 0.0, 0.2428], ["C", 0.6667, 0.1667, 0.2428], ["C", 0.8333, 0.5, 0.2428], ["C", 0.0, 0.8333, 0.2428], ["C", 0.0, 0.3333, 0.2428], ["H", 0.1667, 0.6667, 0.2671], ["H", 0.3333, 0.0, 0.2671], ["H", 0.1667, 0.1667, 0.2671], ["H", 0.3333, 0.5, 0.2671], ["H", 0.5, 0.8333, 0.2671], ["H", 0.5, 0.3333, 0.2671], ["H", 0.6667, 0.6667, 0.2671], ["H", 0.8333, 0.0, 0.2671], ["H", 0.6667, 0.1667, 0.2671], ["H", 0.8333, 0.5, 0.2671], ["H", 0.0, 0.8333, 0.2671], ["H", 0.0, 0.3333, 0.2671], ["Hf", 0.524, 0.1615, 0.9334], ["Hf", 0.5046, 0.1446, 0.6855], ["O", 0.6602, 0.3311, 0.6609], ["O", 0.6787, 0.6783, 0.9066], ["O", 0.4987, 0.3276, 0.9055], ["O", 0.6466, 0.1171, 0.7154], ["O", 0.4757, 0.7993, 0.7518], ["Hf", 0.8385, 0.1377, 0.8016], ["O", 0.6678, 0.3386, 0.9612], ["O", 0.9293, 0.9621, 0.861], ["O", 0.853, 0.533, 0.914], ["O", 0.5044, 0.0065, 0.9623], ["O", 0.0483, 0.8751, 0.9083], ["O", 0.1605, 0.8595, 0.6589], ["O", 0.0463, 0.8937, 0.7225], ["O", 0.3601, 0.1638, 0.6573], ["O", 0.3896, 0.6394, 0.878], ["O", 0.6269, 0.5054, 0.8447], ["La", 0.8988, 0.3286, 0.6988], ["Hf", 0.435, 0.3254, 0.7555], ["O", 0.5449, 0.2212, 0.7676], ["Hf", 0.1491, 0.7809, 0.8074], ["Hf", 0.1847, 0.1598, 0.8068], ["O", 0.2549, 0.6612, 0.8163], ["O", 0.3626, 0.0227, 0.7179], ["Hf", 0.6662, 0.5144, 0.6886], ["O", 0.3251, 0.6563, 0.965], ["La", 0.2365, 0.2405, 0.9333], ["O", 0.3221, 0.673, 0.6597], ["O", 0.8198, 0.1504, 0.8465], ["O", 0.5204, 0.8998, 0.8425], ["O", 0.3314, 0.9015, 0.7829], ["La", 0.6332, 0.7379, 0.8592], ["La", 0.7363, 0.4252, 0.7984], ["O", 0.8376, 0.6772, 0.9612], ["O", 0.7013, 0.2131, 0.9076], ["O", 0.1291, 0.9554, 0.8174], ["Hf", 0.5793, 0.6756, 0.7563], ["Hf", 0.0981, 0.9397, 0.8665], ["O", 0.3612, 0.1635, 0.9626], ["O", 0.1223, 0.5142, 0.7231], ["Hf", 0.6139, 0.0709, 0.8725], ["O", 0.5027, 0.4894, 0.6582], ["Hf", 0.4959, 0.0272, 0.7504], ["O", 0.6385, 0.0277, 0.7865], ["O", 0.0947, 0.2797, 0.8188], ["O", 0.172, 0.8343, 0.9642], ["La", 0.059, 0.6997, 0.6971], ["La", 0.1441, 0.4797, 0.7724], ["Hf", 0.9752, 0.9927, 0.7486], ["O", 0.8241, 0.1576, 0.6598], ["La", 0.9351, 0.3492, 0.9283], ["O", 0.4334, 0.0136, 0.8987], ["Hf", 0.4811, 0.3152, 0.8559], ["O", 0.0674, 0.4092, 0.8721], ["O", 0.3947, 0.2922, 0.811], ["O", 0.768, 0.8568, 0.7457], ["O", 0.9714, 0.1268, 0.7194], ["O", 0.949, 0.0387, 0.7919], ["La", 0.8429, 0.9299, 0.9284], ["O", 0.6529, 0.8323, 0.9623], ["La", 0.3404, 0.5287, 0.6921], ["O", 0.2188, 0.1675, 0.8623], ["O", 0.5704, 0.7155, 0.8024], ["O", 0.16, 0.3478, 0.9629], ["Hf", 0.4674, 0.8258, 0.8016], ["O", 0.8358, 0.1614, 0.9619], ["O", 0.211, 0.1679, 0.7616], ["O", 0.9984, 0.5014, 0.6603], ["O", 0.8926, 0.3171, 0.7805], ["O", 0.0059, 0.5312, 0.9639], ["O", 0.3661, 0.4814, 0.7522], ["O", 0.8232, 0.6542, 0.6599], ["O", 0.0316, 0.0251, 0.9627], ["O", 0.5963, 0.6354, 0.711], ["Hf", 0.6707, 0.5208, 0.9307], ["La", 0.1573, 0.0939, 0.6865], ["O", 0.9618, 0.9829, 0.6586], ["O", 0.1725, 0.3245, 0.6621], ["O", 0.6202, 0.509, 0.7687], ["La", 0.7315, 0.9443, 0.6929], ["Hf", 0.0328, 0.7031, 0.9337], ["Hf", 0.2034, 0.6169, 0.8672], ["O", 0.0147, 0.1784, 0.9074], ["O", 0.8235, 0.5031, 0.7117], ["O", 0.1257, 0.7631, 0.8532], ["O", 0.4836, 0.3245, 0.7114], ["Hf", 0.019, 0.2023, 0.8633], ["O", 0.1728, 0.6689, 0.9084], ["O", 0.6392, 0.8036, 0.656], ["O", 0.9868, 0.6166, 0.7888], ["La", 0.4428, 0.7905, 0.9279], ["O", 0.5081, 0.4899, 0.9614], ["O", 0.6627, 0.9334, 0.8945], ["O", 0.5892, 0.2231, 0.8447], ["O", 0.5056, 0.0016, 0.6581]]}, "definitions": "The barrier for holes is the channel's valence edge less the insulator's, and that for electrons is the insulator's conduction edge less the channel's. By our own rule, the glass's valence edge passes over one filled level for every 20 anions, which in oxides usually puts it 0.2 to 0.7 eV under the highest, and with nitrogen can put it further. Its conduction edge passes over up to as many empty levels that are spread over fewer than ten atoms.", "run_times": ["r²SCAN and HSE06 on the channel's crystal (8 atoms): 8 s on 16 vCPUs (Intel Xeon).", "melt, quench and vibrations of the glass with PET-MAD, 6 runs (98 atoms): 1,473 to 1,861 s each on 4 vCPUs (AMD EPYC).", "r²SCAN relaxation of the glass in the DFT code, 6 runs (98 atoms): 194 to 507 s each on 16 vCPUs (AMD EPYC, Intel Xeon).", "levels of the glass in the DFT code, once with HSE06 and twice with dielectric-dependent PBE0, 6 runs (98 atoms): 481 to 1,260 s each on 16 vCPUs (AMD EPYC, Intel Xeon).", "melt and quench of the insulator on the channel with PET-MAD, 10 runs (264 atoms): 728 to 1,392 s each on 16 vCPUs (AMD EPYC, Intel Xeon).", "r²SCAN relaxation of the stack in the DFT code, 10 runs (360 atoms): 222 to 858 s each on 16 vCPUs (AMD EPYC, Intel Xeon)."]}